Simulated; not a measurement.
{"formula": "SrGa3Ge", "space_group": "I4mm", "property": "relaxed structure and formation energy", "method": {"name": "r²SCAN", "program": "dft", "known_error": "On alloys and other crystals with few anions or none in our tests, it missed measured formation enthalpies by 0.05 eV per atom and volumes by 1.5% on average. Its competing phases and elements may have used any of our builds. Put on one zero, their energies agreed within 0.13 meV per atom in nine of ten, but about one magnetic run in fifty ended in another state."}, "notes": ["A learned potential took the relaxation's first steps, and DFT finished it. No distortion of lower symmetry was looked for, except any that an order of spins or orbitals brings, so the crystal may be unstable against one.", "The hull is built from a list of measured and predicted phases of these elements, in the same method. Most of those were relaxed by a learned potential and then loosely by DFT, which in a few left the potential's cell as it was.", "The states at the Fermi level are averaged over about 0.1 eV.", "A label such as Ga1 counts that element's sites, in the structure's order.", "The formation energy is relative to fcc Sr (ferromagnetic in r²SCAN, unlike the real metal; the moments lower that metal by about 8 meV per Sr atom), α-Ga and diamond Ge.", "Our list of phases has no other structure of this formula, so none was compared."], "values": {"formation_energy_eV_per_atom": -0.409, "energy_above_hull_meV_per_atom": 44, "cohesive_energy_eV_per_atom": 3.25, "band_gap_eV": 0.0, "states_at_fermi_level_per_eV_per_atom": 0.23, "unenhanced_sommerfeld_coefficient_mJ_per_K2_per_mol_of_atoms": 0.54, "density_g_per_cm3": 5.7, "volume_Å3_per_atom": 21.51, "magnetic_order": "none", "dimensions_of_bonding": 3, "is_polar": true, "nearest_neighbours_Å": {"Ga–Ge": 2.53, "Ga–Ga": 2.61, "Sr–Ga": 3.41}, "neighbours": {"Sr": "12 Ga (4 at 3.41, 4 at 3.44 and 4 at 3.51 Å) and 4 Ge at 3.47 Å [1 more Ge at 3.88 Å]", "Ga1": "1 Ge at 2.53 Å, 4 Ga at 2.61 Å and 4 Sr at 3.51 Å", "Ga2": "2 Ga at 2.61 Å, 2 Ge at 2.65 Å and 4 Sr (2 at 3.41 and 2 at 3.44 Å) [4 more Ga at 3.25 Å]", "Ge": "5 Ga (1 at 2.53 and 4 at 2.65 Å) and 4 Sr at 3.47 Å [1 more Sr at 3.88 Å]"}, "lowest_mixture_of_other_formulas": [{"formula": "SrGa4", "space_group": "I4/mmm", "share_of_atoms": 0.583, "formation_energy_eV_per_atom": -0.479, "structure_is_from": "the Materials Project"}, {"formula": "Sr3Ga4Ge6", "space_group": "C2/m", "share_of_atoms": 0.217, "formation_energy_eV_per_atom": -0.468, "structure_is_by_analogy": true}, {"formula": "SrGa2Ge3", "space_group": "Cmc2_1", "share_of_atoms": 0.2, "formation_energy_eV_per_atom": -0.362, "structure_is_by_analogy": true}], "energy_above_that_mixture_meV_per_atom": 44}, "structure": {"cell": {"a": 4.599, "c": 10.169}, "sites": [["Sr", "2a", 0, 0, 0], ["Ga", "2a", 0, 0, 0.3694], ["Ga", "4b", 0, 0.5, 0.2478], ["Ge", "2a", 0, 0, 0.6182]], "relaxed_in": "r²SCAN", "before_relaxation": {"source": "a calculated one from the Alexandria database", "space_group": "I4mm", "cell": {"a": 4.644, "c": 10.31}, "sites": [["Sr", "2a", 0, 0, 0], ["Ga", "2a", 0, 0, 0.3707], ["Ga", "4b", 0, 0.5, 0.2484], ["Ge", "2a", 0, 0, 0.6187]]}}, "notes_on_the_results": {"notes": ["The relaxed crystal is itself among the listed phases, one from Alexandria.", "No moments survive from a start with parallel spins."]}, "run_times": {"relaxation_and_ground_state": ["The learned potential PET-MAD, first guess at the structure, which DFT may not use (5 atoms): 11 s on 4 vCPUs (Intel Xeon).", "r²SCAN single point, 4 runs (5 atoms): from 4 s (288 k-points, light settings) to 17 s (288 k-points, spin-polarised, light settings) on 4 vCPUs, summing to 39 s.", "r²SCAN relaxation (5 atoms, 400 k-points, 5 steps): 13 s on 4 vCPUs (Intel Xeon 6975P-C).", "r²SCAN single point with band energies (5 atoms, 400 k-points, bands at 199 k-points): 23 s on 4 vCPUs (Intel Xeon 6975P-C).", "Together these used 5.7 vCPU-minutes."]}}